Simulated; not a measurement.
{"formula": "MgGa2SiN4", "space_group": "I-42m", "property": "orbital make-up of the electronic states", "method": {"name": "r²SCAN, with Löwdin's projections of the states", "program": "our DFT code", "known_error": "In our tests on 61 crystals, our DFT code and VASP agreed within 0.05 eV on a centre and 1 point on a share nine times in ten, but another choice of orbitals often changes a share by 10 to 60% of itself, and typically moves a centre by 0.1 eV, or by 0.3 for an early metal's d and 0.7 for a metal's p."}, "notes": ["Our DFT code projects the states on free atoms' orbitals, made orthogonal by Löwdin's method, and our own script averages over energy, so counts and shares are approximate.", "A shell's centre is the mean energy of the middle 80% of its filled states, over all its element's atoms, and its marks are the means around their 10% and 90% points. Its count includes its share of the bonds, so a formally empty shell has one too.", "What a shell has below the lowest energy that is counted, as in the 2s bands of N, O and F, is left out, so its count can be short.", "Energies are from the valence-band top, and states are counted down to −12 eV, or −17 for Ga 4s. A shell may have gaps between its marks, so its centre is a mean and needn't be a level. Weight in a distant band can pull a mark far out, and the centre too.", "The shares of the highest filled and the lowest empty state are means over any states that are degenerate with them. Those within 0.3 eV can differ, since a flatter band nearby can outweigh that state.", "The remaining notes are on the crystal's structure and ground state.", "The gap in r²SCAN is typically 20 to 30% too narrow, by our tests."], "caution": "Some of these results are doubtful; see the notes after them.", "structure": {"cell": {"a": 4.538, "c": 8.505}, "sites": [["Mg", "2a", 0, 0, 0], ["Ga", "4d", 0, 0.5, 0.25], ["Si", "2b", 0, 0, 0.5], ["N", "8i", 0.2212, 0.2212, 0.3793]], "relaxed_in": "r²SCAN", "starting_structure": "a calculated one from the Alexandria database"}, "values": {"filled_shells": {"Ga 4s": {"electrons_per_atom": 0.8, "centre_eV": -7.36, "lower_mark_eV": -15.4, "upper_mark_eV": -3.3}, "Ga 4p": {"electrons_per_atom": 1.0, "centre_eV": -3.15, "lower_mark_eV": -5.9, "upper_mark_eV": -1.2}, "Si 3p": {"electrons_per_atom": 1.1, "centre_eV": -3.9, "lower_mark_eV": -6.1, "upper_mark_eV": -1.9}, "N 2p": {"electrons_per_atom": 4.5, "centre_eV": -2.51, "lower_mark_eV": -5.8, "upper_mark_eV": -0.5}}, "shares_within_0.3_eV_of_the_valence_band_top_percent": {"N 2p": 94, "Ga 4p": 2, "the rest": 4}, "shares_within_0.3_eV_of_the_conduction_band_bottom_percent": {"Ga 4s": 28, "N 2p": 7, "Ga 4p": 4, "the rest": 62}, "shares_of_the_highest_filled_state_percent": {"N 2p": 96, "Ga 4p": 1, "the rest": 3}, "shares_of_the_lowest_empty_state_percent": {"Ga 4s": 30, "N 2p": 3, "the rest": 67}}, "ground_state": {"method": "r²SCAN", "program": "our DFT code", "energy_above_hull_meV_per_atom": 29, "magnetic_order": "none"}, "notes_on_the_results": {"notes": ["The rest of the states lies in shells that aren't named, such as most elements' outer s, or in no orbital, as between the atoms. At the conduction-band bottom it is so large that the named shells are a poor description. Most metals' empty p shells aren't projected on, so their neighbours' counts and shares take in part of that weight."]}, "run_times": {"this_property": ["Our DFT code, r²SCAN single point with density of states (8 atoms, 6×6×6 k-mesh, 14×14×14 k-mesh for the density of states): 5 s on 16 vCPUs (AMD EPYC)."]}}